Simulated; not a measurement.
{"formula": "MoIrZn", "space_group": "P4mm", "property": "optical response and colour of a metal", "method": {"name": "r²SCAN", "program": "dft", "known_error": "In our tests on 21 metals, its reflectance near 633 nm missed the measured one by 4 percentage points in the median, but by 19 to 28 in copper, TiN and AuAl₂, and in an earlier test by 38 in VN."}, "notes": ["The spectrum is that of independent particles, without local fields or spin–orbit coupling. The free electrons' damping isn't calculated, but taken as 0.1 eV. The transitions between bands are smeared by 0.1 eV, and their lifetimes, which would smooth peaks and dips, are left out.", "A reflectance is a flat surface's at normal incidence, and the colour is that of its mirror reflection in daylight. They and ε are means over polarisations. The film is free-standing and has that mean ε, and the sunlight is AM1.5G. The sphere is far smaller than the wavelength, and a value for a range is a mean over photon energy.", "The lowest plasmon is taken as the first energy at which ε₁ rises through zero with an ε₂ under 2, or under 5 if that zero is sharp. The strongest peak of energy loss can lie far higher. Over 8 eV ε₁ often grazes zero, so the plasmon can be many eV wide, and another zero could have counted. Its energy hasn't been tested against measurement."], "values": {"unscreened_plasma_energy_of_free_electrons_eV": 5.26, "least_unscreened_plasma_energy_over_polarisations_eV": 3.53, "polarisation_of_plasmon_and_onset": "across c", "lowest_plasmon_eV": 14.14, "interband_onset_eV": null, "reflectance_percent": {"450 nm": 61, "550 nm": 60, "633 nm": 58, "650 nm": 58}, "permittivity_at_633_nm": {"ε1": 9.6, "ε2": 33}, "interband_ε2": {"0.5 eV": 37, "0.75 eV": 39, "1 eV": 34, "1.25 eV": 33, "1.5 eV": 32, "2 eV": 33, "3 eV": 27, "5 eV": 12}, "colour_CIELAB": {"L*": 82, "a*": -2, "b*": -1, "C*": 2}, "sunlight_absorbed_by_an_opaque_piece_percent": 39, "daylight_through_a_10_nm_film_percent": 11, "width_of_hyperbolic_range_eV": 0.0, "absorption_of_a_small_sphere_in_water_um2_per_um3": {"400 to 700 nm": 7.8, "700 to 1350 nm": 3.7}, "mean_interband_ε2_from_800_to_2500_nm": 35}, "structure": {"cell": {"a": 2.793, "c": 11.074}, "sites": [["Mo", "1a", 0, 0, 0], ["Mo", "1a", 0, 0, 0.3466], ["Ir", "1b", 0.5, 0.5, 0.1668], ["Ir", "1b", 0.5, 0.5, 0.5087], ["Zn", "1a", 0, 0, 0.6686], ["Zn", "1b", 0.5, 0.5, 0.8284]], "relaxed_in": "r²SCAN", "starting_structure": "a calculated one from the Alexandria database"}, "ground_state": {"method": "r²SCAN", "program": "dft", "energy_above_hull_meV_per_atom": 58, "magnetic_order": "none"}, "notes_on_the_results": {"notes": ["The free electrons' plasma energy is 5.26 eV (5.9 across c and 3.5 along c). The plasmon is given for light polarised across c, where the crystal conducts best. That polarisation's ε₁ first rises through zero at 1.02 eV, but with an ε₂ of 31 that is too damped to count as a plasmon. The lowest zero that is sharp, or has little loss, is the plasmon at 14.14 eV.", "For light polarised across c, the ε₂ of the transitions between bands is already over 1 at 0.3 eV, the lowest energy that is looked at, so no onset is given. A clear window, in which it stays under 1 just above the plasmon, is looked for only where the plasmon lies under 5 eV.", "At 633 nm, depending on the polarisation, it reflects 57% across c and 60% along c, a contrast of 3 points.", "The absorption of a small sphere of it in water has no strong, clear peak between 0.5 and 5 eV, but rises to 40 μm² per μm³ by 5 eV. The sphere's plasmon needs ε₁ near −3.5 and a small ε₂.", "From 0.45 eV to 1.02 eV, ε₁ is negative for one polarisation and positive for another, and that is the widest of several such stretches. But to count as hyperbolic it has to be larger in size than ε₂ in both, and no such range is 0.05 eV wide. Within that stretch it comes nearest at 0.58 eV, where ε is −60 + 41i across c and 16 + 75i along c."]}, "run_times": {"this_property": ["r²SCAN single point with independent-particle optics (6 atoms, 676 k-points, 338-point k-mesh for the optics, 92 bands, k·p interpolation between the k-points): 75 s on 4 vCPUs (AMD EPYC)."]}}